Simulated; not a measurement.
{"formula": "Y5CN4", "space_group": "R-3m", "property": "plasma frequency and Fermi velocity", "method": {"name": "r²SCAN", "program": "The DFT code and BoltzTraP2 26.3.1", "known_error": "In our tests on 28 metals, its plasma frequencies missed the measured ones by 13% in the median and were mostly too high, most of all in the magnets Fe and FeSn, at 1.7 and 2.6 times the measured."}, "notes": ["BoltzTraP2 interpolated the bands from 540 irreducible k-points. The sums over the Fermi surface are at 300 K, without spin–orbit coupling. The plasma frequency is Drude's, unscreened. All electrons are taken to have one mean free path λ, which isn't calculated. Correlations that make electrons heavier are left out.", "These are the figures of the magnetic order that is given, and can change much with that order.", "The remaining notes are on the crystal's structure and ground state.", "r²SCAN can give a metal moments that are too large, or that the real one lacks, and can choose the wrong order."], "caution": "The crystal's structure or ground state is in some doubt; see the notes after the results.", "values": {"plasma_frequency_eV": 1.8, "rms_fermi_velocity_1e5_m_per_s": 3.52, "resistivity_times_mean_free_path_1e-16_ohm_m2": 56.2, "lowest_plasma_frequency_eV": 0.4, "highest_plasma_frequency_eV": 2.19, "resistivity_times_mean_free_path_along_best_axis_1e-16_ohm_m2": 38.2, "resistivity_times_mean_free_path_along_worst_axis_1e-16_ohm_m2": 905}, "structure": {"cell": {"a": 3.475, "c": 43.175}, "sites": [["Y", "3a", 0, 0, 0], ["Y", "6c", 0, 0, 0.2026], ["Y", "6c", 0, 0, 0.3987], ["C", "3b", 0, 0, 0.5], ["N", "6c", 0, 0, 0.0979], ["N", "6c", 0, 0, 0.3007]], "relaxed_in": "r²SCAN", "starting_structure": "a calculated one from the Alexandria database"}, "ground_state": {"method": "r²SCAN", "program": "dft", "energy_above_hull_meV_per_atom": 93, "magnetic_order": "antiferromagnetic", "kind_of_order_is_decided_in_this_method": false}, "notes_on_the_results": {"notes": ["The plasma frequency is 2.19 eV in the ab plane and 0.40 along c, with a root mean square of 1.80. On their own k-mesh, these sums have 0.15 states per eV and atom at the Fermi level.", "The resistivity times λ is 38.2 × 10⁻¹⁶ Ω m² in the ab plane and 905 along c, with a harmonic mean of 56.2.", "The remaining notes are on the crystal's structure and ground state.", "The magnetic order is undecided, since the lowest states are too close to rank with confidence."]}, "run_times": {"this_property": ["r²SCAN single point with band energies, 7 runs (20 atoms, 800 k-points, spin-polarised): from 38 s (bands at 80 k-points) to 2.0 min (bands at 540 k-points) on 16 vCPUs, summing to 8.3 min.", "BoltzTraP2, band interpolation and Boltzmann transport, 4 runs (20 atoms, 12 bands): from 4 s (40 irreducible k-points) to 6 s (540 irreducible k-points) on 4 vCPUs (AMD EPYC), summing to 19 s.", "Together these used 2.2 vCPU-hours."]}}